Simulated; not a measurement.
{"formula": "Zr2MoPt", "space_group": "P4/mmm", "property": "Bader charges", "method": {"name": "r²SCAN, with Bader's analysis of the density", "program": "our DFT code", "known_error": "In our tests on over 100 crystals, our DFT code's and VASP's mean charges of an element differed by 0.01 e in the median, and by about 0.3 e at most, in perchlorates, where our DFT code's match a calculation with all the electrons."}, "notes": ["A Bader charge is not an oxidation state: in a salt it's usually smaller, and in an alloy it also counts how the atoms share the space.", "Our own script averages the atoms' charges, and gives any maximum of the density on a bond between two like atoms of a non-metal or metalloid to those atoms.", "Electrons between the atoms, as in an electride, count as an atom's unless the density has a maximum there.", "The values leave out spin–orbit coupling."], "values": {"mean_charges_e": {"Zr": 1.38, "Mo": -1.07, "Pt": -1.69}, "mean_basin_volumes_Å3": {"Zr": 14.0, "Mo": 21.6, "Pt": 24.2}}, "structure": {"cell": {"a": 3.365, "c": 6.525}, "sites": [["Zr", "2g", 0, 0, 0.2443], ["Mo", "1c", 0.5, 0.5, 0], ["Pt", "1d", 0.5, 0.5, 0.5]], "relaxed_in": "r²SCAN", "starting_structure": "a calculated one from the Alexandria database"}, "ground_state": {"method": "r²SCAN", "program": "our DFT code", "energy_above_hull_meV_per_atom": 38, "magnetic_order": "none"}, "run_times": {"this_property": ["Our DFT code, r²SCAN single point with Bader charges (4 atoms, 2,744 k-points): 18 s on 4 vCPUs (AMD EPYC)."]}}